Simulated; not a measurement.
{"formula": "C3H4N3ORbS3", "space_group": "P-1", "property": "effective masses", "method": {"name": "r²SCAN+rVV10 without spin–orbit coupling or phonons, as the bare bands' conductivity masses, averaged over each edge's carriers at 300 K", "program": "The DFT code and BoltzTraP2 26.3.1", "known_error": "We have no test on bands as narrow as its holes', whose masses depend strongly on the functional, and whose real carriers often hop as small polarons, while in our tests the electrons' masses of 12 semiconductors were 8% off HSE06's."}, "notes": ["A carrier's mass is the harmonic mean over directions.", "The distance to the next band is the least at one k-point, among the states within 0.1 eV of the edge.", "A density-of-states mass gives the effective density of states at 300 K, and can lie under the conductivity mass where a band isn't parabolic.", "Values are capped at 50 mₑ. A heavier mass is only rough, and the interpolation's noise can make it far too light.", "Coordinates of k are in the reciprocal axes of the conventional cell.", "The remaining notes are on the crystal's structure and ground state.", "The gap in r²SCAN+rVV10 is typically 20 to 30% too narrow, by our tests."], "structure": {"cell": {"a": 7.169, "b": 10.489, "c": 11.592, "alpha": 76.45, "beta": 81.18, "gamma": 89.8}, "sites": [["Rb", "2i", 0.2042, 0.3758, 0.4188], ["Rb", "2i", 0.2426, 0.5739, 0.0521], ["C", "2i", 0.0825, 0.2368, 0.0999], ["C", "2i", 0.1889, 0.0326, 0.0598], ["C", "2i", 0.2258, 0.0204, 0.5231], ["C", "2i", 0.2698, 0.2394, 0.9187], ["C", "2i", 0.3253, 0.8141, 0.4823], ["C", "2i", 0.4055, 0.0209, 0.34], ["O", "2i", 0.0252, 0.604, 0.303], ["O", "2i", 0.4788, 0.4, 0.1836], ["N", "2i", 0.0874, 0.1027, 0.1301], ["N", "2i", 0.1719, 0.305, 0.9931], ["N", "2i", 0.2394, 0.886, 0.5562], ["N", "2i", 0.2787, 0.1053, 0.9533], ["N", "2i", 0.3127, 0.0873, 0.4153], ["N", "2i", 0.4057, 0.8854, 0.3732], ["H", "2i", 0.017, 0.051, 0.2127], ["H", "2i", 0.0628, 0.6951, 0.2923], ["H", "2i", 0.0994, 0.3911, 0.7215], ["H", "2i", 0.1756, 0.8357, 0.6405], ["H", "2i", 0.3538, 0.0553, 0.8955], ["H", "2i", 0.426, 0.5584, 0.7851], ["H", "2i", 0.4767, 0.8349, 0.3146], ["H", "2i", 0.5002, 0.3053, 0.2035], ["S", "2i", 0.0408, 0.6866, 0.8011], ["S", "2i", 0.1032, 0.0946, 0.6236], ["S", "2i", 0.2041, 0.8705, 0.102], ["S", "2i", 0.3309, 0.6501, 0.5237], ["S", "2i", 0.3858, 0.3167, 0.7818], ["S", "2i", 0.4714, 0.9046, 0.7948]], "relaxed_in": "r²SCAN+rVV10", "starting_structure": "a measured one from the Crystallography Open Database"}, "values": {"electron_mass_mₑ": 2.3, "electron_masses_by_direction_mₑ": {"along [10−1]": 0.88, "at 24° from a": 6.3, "normal to the ac plane": "over 50"}, "electron_density_of_states_mass_mₑ": 4.1, "effective_density_of_conduction_states_at_300_K_per_cm3": 2.1e+20, "conduction_bottom_at": "zone-boundary point k = (0.5, 0.5, 0.5)", "distance_to_the_next_conduction_band_eV": 0.18, "hole_mass_mₑ": 6.1, "hole_masses_by_direction_mₑ": {"at 2° from a": 3.2, "at 7° from c": 5.5, "normal to the ac plane": "over 50"}, "hole_density_of_states_mass_mₑ": 4.8, "effective_density_of_valence_states_at_300_K_per_cm3": 2.6e+20, "valence_top_at": "zone-boundary point k = (0.5, 0.5, 0.5)", "distance_to_the_next_valence_band_eV": 0.08}, "ground_state": {"method": "r²SCAN+rVV10", "program": "dft", "energy_above_hull_meV_per_atom": 77, "magnetic_order": "none"}, "notes_on_the_results": {"notes": ["Electrons, whose edge lies at the zone-boundary point k = (0.5, 0.5, 0.5): 0.88 mₑ along [10−1], 6.29 at 24° from a and 150 normal to the ac plane, with a harmonic mean of 2.31. Their density-of-states mass, with all bands and valleys, is 4.09 mₑ. At the edge's own wavevector, the next band lies 0.29 eV higher. Among the states within 0.1 eV of the edge, that vertical distance falls to about 0.18 eV.", "Holes, whose edge lies at the zone-boundary point k = (0.5, 0.5, 0.5): 3.23 mₑ at 2° from a, 5.55 at 7° from c and 220 normal to the ac plane, with a harmonic mean of 6.07. Their density-of-states mass, with all bands and valleys, is 4.79 mₑ. At the edge's own wavevector, the next band lies 0.18 eV lower. Among the states within 0.1 eV of the edge, that vertical distance falls to about 0.08 eV."]}, "run_times": {"this_property": ["r²SCAN+rVV10 single point with band energies, 5 runs (60 atoms, 12 k-points): from 25 s (bands at 37 k-points) to 1.7 min (bands at 320 k-points) on 16 vCPUs (AMD EPYC), summing to 5.9 min.", "BoltzTraP2, band interpolation and Boltzmann transport (60 atoms, 11 bands, 552 irreducible k-points): 5 s on 4 vCPUs (AMD EPYC).", "Together these used 94 vCPU-minutes."]}}